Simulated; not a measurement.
{"formula": "Ca2FePt2", "space_group": "Immm", "property": "plasma frequency and Fermi velocity", "method": {"name": "r²SCAN", "program": "The DFT code and BoltzTraP2 26.3.1", "known_error": "In our tests on 28 metals, its plasma frequencies missed the measured ones by 13% in the median and were mostly too high, most of all in the magnets Fe and FeSn, at 1.7 and 2.6 times the measured."}, "notes": ["BoltzTraP2 interpolated the bands from 444 irreducible k-points. The sums over the Fermi surface are at 300 K, without spin–orbit coupling. The plasma frequency is Drude's, unscreened. All electrons are taken to have one mean free path λ, which isn't calculated. Correlations that make electrons heavier are left out.", "These are the figures of the magnetic order that is given, and can change much with that order.", "The remaining notes are on the crystal's structure and ground state.", "r²SCAN puts the magnetic metals Cr, Fe and Co too low in energy beside many of their compounds, so one that has been made can seem unstable, most of all where that element is among its competing phases.", "r²SCAN can give a metal moments that are too large, or that the real one lacks, and can choose the wrong order."], "structure": {"cell": {"a": 4.182, "b": 5.616, "c": 8.867}, "sites": [["Ca", "4i", 0, 0, 0.2982], ["Fe", "2b", 0, 0.5, 0.5], ["Pt", "4g", 0, 0.2613, 0]], "relaxed_in": "r²SCAN", "starting_structure": "a calculated one from the Alexandria database"}, "values": {"plasma_frequency_eV": 3.8, "rms_fermi_velocity_1e5_m_per_s": 5.08, "resistivity_times_mean_free_path_1e-16_ohm_m2": 18.6, "lowest_plasma_frequency_eV": 2.43, "highest_plasma_frequency_eV": 4.54, "resistivity_times_mean_free_path_along_best_axis_1e-16_ohm_m2": 13.6, "resistivity_times_mean_free_path_along_worst_axis_1e-16_ohm_m2": 36.9}, "ground_state": {"method": "r²SCAN", "program": "dft", "energy_above_hull_meV_per_atom": 49, "magnetic_order": "antiferromagnetic"}, "notes_on_the_results": {"notes": ["The plasma frequency is 4.54 eV along b, 4.09 along a and 2.43 along c, with a root mean square of 3.80. On their own k-mesh, these sums have 0.45 states per eV and atom at the Fermi level.", "The resistivity times λ is 13.6 × 10⁻¹⁶ Ω m² along b, 16.5 along a and 36.9 along c, with a harmonic mean of 18.6."]}, "run_times": {"this_property": ["r²SCAN single point with band energies, 5 runs (10 atoms, 432 k-points, spin-polarised): from 23 s (bands at 75 k-points) to 67 s (bands at 444 k-points) on 16 vCPUs, summing to 3.8 min.", "BoltzTraP2, band interpolation and Boltzmann transport, 3 runs (10 atoms, 10 bands): from 8 s (75 irreducible k-points) to 9 s (444 irreducible k-points) on 4 vCPUs (Intel Xeon), summing to 26 s.", "Together these used 63 vCPU-minutes."]}}